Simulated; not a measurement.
{"property": "formation energy and charge levels of a defect in a 2D semiconductor or insulator", "host": "monolayer PdSe₂ (pentagonal)", "formula": "PdSe2", "defect": "Zr on a site of Pd", "symbol": "Zr_Pd", "series": ["Atoms on a site of Pd, in monolayer PdSe₂, with what is put in changing", "Monolayers with Zr on the site of a cation, with the host changing"], "method": "Plane-wave PAW DFT in our DFT code, on a free-standing monolayer that repeats only in its plane, with no symmetry and no vibrations. r²SCAN+rVV10 made 79 rough relaxations in a cell of 48 sites at one k-point, from different sites, remade bonds, random moves and net spins, and from the lowest neutral shapes among 120 relaxations in a learned potential. The search had no starts from the learned potential PET-MAD. In 3,051 other cases its starts gave a neutral form over 0.1 eV (4% of a typical gap) below the other first starts' in 1.0%, and such a form of another defect in 2.4%. That test covered only neutral states. r²SCAN+rVV10 relaxed the lowest few at each charge in the main cell of 72 sites at Γ, and HSE06, which has no dispersion here, relaxed the lowest few of those, and each charge's shape at the next. r²SCAN+rVV10 also tried HSE06's lowest. rev-vdW-DF2 relaxed only r²SCAN+rVV10's lowest, or failing that HSE06's. Each of these three functionals has its own lattice, which is held. Forces were brought under 0.025 eV/Å. The charges from −2 to +2 were tried. The screened hybrid is a single point on HSE06's structure. It is r²SCAN with a share of exact exchange that follows the sheet's calculated screening, from 7% at short range to 100% at long range. Spin–orbit coupling is only in the values that name it, which are single points with any moment along the normal. Each listed charge's lowest state in the main cell was tested by our DFT code's search for lower electronic states. A charged cell is corrected to a lone defect by our own form of the dielectric-slab correction (after Komsa and others, Phys. Rev. X 4, 031044), with r²SCAN+rVV10's static polarisabilities and the far atoms' potentials.", "lab_check_and_known_error": "This kind missed its lab check for levels, sites and ionisation energies, and passed it for the type of doping. The levels were measured by tunnelling in Mo and W dichalcogenides on substrates, while these sheets are free, and are themselves uncertain by 0.1 to 0.35 eV. With spin–orbit shifts added, HSE06's one-electron levels missed 21 measured depths by 0.30 eV on average (14% of the gap, against a mark of 10%), mostly by being shallower, and ordered 87% of clearly different pairs rightly. Its charge transition levels missed 12 by 0.29 eV (15%), the screened hybrid's by 0.27 (14%), and both ordered only 55% rightly. HSE06 had the measured type of doping in 24 of 26 cases, and the site, shape or spin in 10 of 14, some of them measured on thicker crystals, and two hosts' ionisation energies missed by 3% on average. Before doubtful measurements were set aside those were 25 of 29, 10 of 15 and, for three hosts, 6%. No formation energy was checked against a measurement. In r²SCAN+rVV10, and mostly in Mo and W dichalcogenides, a cell about twice as large moved formation energies and levels by 0.02 eV on average (under 1% of the mean energy or gap), though a shallow carrier's can move by 0.2. In that functional VASP repeated 49 formation energies to 0.02 eV on average (0.7% of their mean size), and 99 levels to under 0.01 eV (0.3% of the gap). In 59 cases from across this kind, a search with three times the starts found an HSE06 state that was over 0.1 eV lower (4% of a typical gap) at 10 of 195 charges, by up to 0.85 eV, though at none in a Mo or W dichalcogenide.", "definitions": "A defect counts as named while its guests stay near their sites and no other atom leaves its own by most of a bond. Other defects of the same atoms, such as swaps, weren't searched in full. Charge transition levels are thermodynamic, between the lowest shapes and spins found at each charge, and include the weakly screened energy of charging a sheet in vacuum. Of the band gaps, only the screened hybrid's and G₀W₀'s have that energy too, so a level just beyond another method's edge (a negative depth) can be inside a free sheet's gap. The screened hybrid's depths can be a few tenths of an eV too large, as its gap is mostly wider than G₀W₀'s and lacks spin–orbit coupling. A substrate or a dielectric would narrow the gap, and make donors and acceptors shallower. A carrier spreads over the cell if its mean weight on the outer half of the atoms is over 60% of that on all. A charge that is only such a carrier isn't counted, and a method that doesn't hold a charge has no value for its levels. A defect that is positive at mid-gap acts as a donor, and one that is negative as an acceptor, while a neutral one may still be a deep trap. There two charges are given where a level lies within 0.1 eV, and a neutral defect's spread carrier counts as given up. The screening length is 2π times the in-plane polarisability. One-electron levels are Kohn–Sham eigenvalues above that method's valence band, aligned by the far atoms with no charge correction. They're among the ten bands on either side of the last filled one, less those that spread over the cell. Without spin or spin–orbit coupling each holds two electrons. HSE06's solid reservoirs have r²SCAN+rVV10's cells, which are scaled to its own minimum unless they hold layers, chains or molecules. In a limit that is rich in one of the host's elements, the monolayer sets the other's, and no further compound is considered. A method in which the monolayer is unstable against its elements has no such limits. Heights count from the bent sheet, and nearest atoms are in Å from the defect's middle, with z along the normal. Moments are Hirshfeld's. A small v is a vacancy.", "notes": ["HSE06 suits metals poorly, so its formation energies that rest on metallic Pd are less sure, though the levels don't rest on that. In HSE06, r²SCAN+rVV10 and rev-vdW-DF2 that metal has a cohesion of about 3.0, 4.4 and 4.0 eV an atom.", "Zr_Pd(+1) is counted, in r²SCAN+rVV10 and the runs that start from it, with another shape. There: One Zr lies 0.17 Å along the normal and 0.83 Å sideways from a site of Pd, with 6 Se at 2.50, 2.76 (×2), 2.79, 2.83 and 2.91 Å and 1 Pd at 3.24 Å. Of the host's atoms, these have drawn apart: Se–Se from 2.39 to 3.14 Å. The sheet bends by 0.6 Å across the cell.", "At the charge +2, HSE06 didn't hold a further hole at the defect.", "In HSE06 the level to the charge -2 lies well inside the conduction band, and isn't listed.", "In the screened hybrid the charge +1 is stable over less than 0.15 eV, which is within the method's error.", "In HSE06 the charge -1 is stable over less than 0.15 eV, which is within the method's error."], "host_values": {"lattice_constants_Å": {"HSE06": [5.681, 5.846], "r²SCAN+rVV10": [5.642, 5.846], "rev-vdW-DF2": [5.678, 5.882]}, "bonds_in_HSE06_Å": {"Se–Se": [2.37], "Pd–Se": [2.43, 2.44]}, "band_gap_eV": {"HSE06": 2.21, "screened hybrid": 2.8, "r²SCAN+rVV10": 1.61, "rev-vdW-DF2": 1.39, "r²SCAN+rVV10 with spin–orbit coupling": 1.6, "G₀W₀ from r²SCAN, on HSE06's structure": 2.54}, "valence_band_from_the_vacuum_eV": {"HSE06": -5.97, "screened hybrid": -6.3, "r²SCAN+rVV10": -5.61, "rev-vdW-DF2": -5.6, "r²SCAN+rVV10 with spin–orbit coupling": -5.61}, "static_screening_length_in_r²SCAN+rVV10_Å": 28.5, "formation_energy_eV_per_formula_unit": {"HSE06": -1.3, "r²SCAN+rVV10": -0.51, "rev-vdW-DF2": -0.38}}, "formation_energy_when_neutral_eV": {"from hcp Zr and fcc Pd": {"HSE06": -1.09, "r²SCAN+rVV10": -1.68, "rev-vdW-DF2": -1.39}, "on the two limits": "They are lower bounds, since a guest's own compounds with the host's elements may form first, which can raise them by several eV.", "Se-rich, with Zr from hcp Zr": {"HSE06": -2.39, "r²SCAN+rVV10": -2.19, "rev-vdW-DF2": -1.77}, "Pd-rich, with Zr from hcp Zr": {"HSE06": -1.09, "r²SCAN+rVV10": -1.68, "rev-vdW-DF2": -1.39}}, "charge_with_the_Fermi_level_at_mid_gap": {"HSE06": "0", "screened hybrid": "0", "r²SCAN+rVV10": "0", "rev-vdW-DF2": "0"}, "charges_stable_within_the_gap": {"HSE06": [0, -1], "screened hybrid": [1, 0, -1]}, "charge_transition_levels": [{"transition": "(+1/0)", "caution": "Some of these results are doubtful; see the notes after them.", "from_the_vacuum_eV": {"HSE06": -6.29, "screened hybrid": -6.23, "r²SCAN+rVV10": -6.4, "rev-vdW-DF2": -6.43, "r²SCAN+rVV10 with spin–orbit coupling": -6.4}, "above_the_valence_band_eV": {"HSE06": -0.31, "screened hybrid": 0.07, "r²SCAN+rVV10": -0.79, "rev-vdW-DF2": -0.84, "r²SCAN+rVV10 with spin–orbit coupling": -0.79}, "below_the_conduction_band_eV": {"HSE06": 2.52, "screened hybrid": 2.74, "r²SCAN+rVV10": 2.4, "rev-vdW-DF2": 2.23, "r²SCAN+rVV10 with spin–orbit coupling": 2.4}, "notes_on_the_results": {"caution": ["At the charge +1, r²SCAN+rVV10 has another shape or spin than HSE06, and rev-vdW-DF2 starts from that. At the charge +1 the carrier is lower when spread over the cell in r²SCAN+rVV10, where a higher state that holds it is counted."]}}, {"transition": "(0/-1)", "from_the_vacuum_eV": {"HSE06": -3.85, "screened hybrid": -3.98, "r²SCAN+rVV10": -3.96, "rev-vdW-DF2": -4.07, "r²SCAN+rVV10 with spin–orbit coupling": -3.96}, "above_the_valence_band_eV": {"HSE06": 2.13, "screened hybrid": 2.32, "r²SCAN+rVV10": 1.66, "rev-vdW-DF2": 1.52, "r²SCAN+rVV10 with spin–orbit coupling": 1.65}, "below_the_conduction_band_eV": {"HSE06": 0.08, "screened hybrid": 0.48, "r²SCAN+rVV10": -0.05, "rev-vdW-DF2": -0.13, "r²SCAN+rVV10 with spin–orbit coupling": -0.04}}], "agreement_of_the_methods": "HSE06, r²SCAN+rVV10 and rev-vdW-DF2 agree on the sign of the formation energy from the elements, and span 0.59 eV, or 35% of the largest. HSE06, screened hybrid, r²SCAN+rVV10 and rev-vdW-DF2 agree on its charge at mid-gap. From the vacuum, the 4 functionals' (+1/0) levels span 0.20 eV, or 9% of HSE06's gap. From the vacuum, the 4 functionals' (0/-1) levels span 0.22 eV, or 10% of HSE06's gap.", "states": [{"charge": 1, "method": "HSE06", "net_spin_μB": 1, "structure": "One Se lies 1.20 Å outwards and 0.46 Å sideways from a site of Se, with 1 Zr at 2.41 Å and 1 Pd at 2.53 Å. From it, that site's other neighbours are 1 Se at 3.75 Å. One Zr lies 0.99 Å sideways from a site of Pd, with 5 Se at 2.41, 2.63, 2.67, 2.80 and 3.04 Å and 2 Pd at 3.41 and 3.52 Å. Those two sites are 2.44 Å apart. The sheet bends by 0.4 Å across the cell.", "largest_moments_μB": ["Se 0.12", "Se 0.09", "Se 0.08", "Se 0.07"], "Bader_charges_e": ["Se -0.62", "Zr +1.91"], "one_electron_levels_in_the_gap_eV": {"HSE06": ["1.94: up, empty, 55% on Se, 30% on Pd, 15% on Zr", "2.05: up, empty, 52% on Se, 41% on Pd, 6% on Zr", "0.19: down, empty, 73% on Se, 26% on Pd", "1.95: down, empty, 55% on Se, 30% on Pd, 15% on Zr", "2.06: down, empty, 53% on Se, 41% on Pd, 6% on Zr"], "r²SCAN+rVV10 with spin–orbit coupling": ["0.65: empty", "0.94 (×2): empty", "1.22: empty", "1.26: empty", "1.40 (×2): empty", "1.54: empty"]}, "charge_correction_eV": 0.6, "nearest_atoms": ["Se -0.22 -0.46 2.16", "Zr 0.73 0.55 0.20", "Se 3.62 1.31 -0.35", "Pd -0.98 -2.36 0.67", "Se -1.56 1.28 -0.88", "Se 2.12 -1.73 -0.61", "Se 0.94 3.00 1.25", "Se -3.12 -1.66 -0.30", "Se 1.28 -3.18 1.06", "Pd -3.80 0.61 0.05", "Pd -1.11 3.55 0.02", "Se 5.08 -0.16 0.75", "Se 2.24 4.16 -0.39"], "next_states_found": [{"higher_by_eV": {"HSE06": 0.18}, "net_spin_μB": 1, "structure": "One Zr lies 0.19 Å along the normal and 0.82 Å sideways from a site of Pd, with 6 Se at 2.49, 2.74, 2.76, 2.81, 2.83 and 2.90 Å and 1 Pd at 3.28 Å. Of the host's atoms, these have drawn apart: Se–Se from 2.37 to 3.08 Å. The sheet bends by 0.6 Å across the cell."}]}, {"charge": 0, "method": "HSE06", "net_spin_μB": 0, "structure": "One Se lies 1.22 Å outwards and 0.47 Å sideways from a site of Se, with 1 Zr at 2.41 Å and 1 Pd at 2.54 Å. From it, that site's other neighbours are 1 Se at 3.78 Å. One Zr lies 0.99 Å sideways from a site of Pd, with 5 Se at 2.41, 2.63, 2.66, 2.80 and 3.06 Å and 2 Pd at 3.42 and 3.50 Å. Those two sites are 2.44 Å apart. The sheet bends by 0.5 Å across the cell.", "Bader_charges_e": ["Se -0.66", "Zr +1.92"], "one_electron_levels_in_the_gap_eV": {"HSE06": ["1.98: empty, 55% on Se, 31% on Pd, 13% on Zr"], "r²SCAN+rVV10 with spin–orbit coupling": ["1.37 (×2): empty", "1.50 (×2): empty"]}, "nearest_atoms": ["Se -0.22 -0.47 2.18", "Zr 0.72 0.57 0.22", "Se 3.61 1.31 -0.49", "Pd -0.97 -2.36 0.67", "Se -1.55 1.29 -0.89", "Se 2.11 -1.72 -0.61", "Se 0.93 2.99 1.32", "Se -3.11 -1.66 -0.30", "Se 1.28 -3.18 1.05", "Pd -3.81 0.60 0.04", "Se 5.06 -0.15 0.69", "Pd -1.12 3.55 0.08", "Se 2.21 4.15 -0.34"]}, {"charge": -1, "method": "HSE06", "net_spin_μB": 1, "structure": "One Se lies 1.25 Å outwards and 0.47 Å sideways from a site of Se, with 1 Zr at 2.45 Å and 1 Pd at 2.49 Å. From it, that site's other neighbours are 1 Se at 3.80 Å. One Zr lies 0.20 Å along the normal and 1.11 Å sideways from a site of Pd, with 5 Se at 2.45, 2.53, 2.62, 2.86 and 3.17 Å and 2 Pd at 3.36 and 3.51 Å. Those two sites are 2.44 Å apart. Of the host's atoms, these have drawn apart: Se–Se from 2.37 to 2.86 Å. The sheet bends by 0.5 Å across the cell.", "largest_moments_μB": ["Se 0.46", "Se 0.27", "Zr 0.09"], "Bader_charges_e": ["Se -0.69", "Zr +1.91"], "one_electron_levels_in_the_gap_eV": {"HSE06": ["0.09: up, filled, 76% on Se, 21% on Pd", "0.15: up, filled, 76% on Se, 22% on Pd", "0.93: up, filled, 79% on Se, 15% on Pd, 6% on Zr", "0.10: down, filled, 75% on Se, 22% on Pd", "0.21: down, filled, 78% on Se, 20% on Pd", "2.05: down, empty, 63% on Se, 26% on Pd, 11% on Zr"], "r²SCAN+rVV10 with spin–orbit coupling": ["0.08 (×2): filled", "0.13: filled", "0.17: filled", "0.82: filled", "1.43: empty"]}, "charge_correction_eV": 0.72, "nearest_atoms": ["Se -0.81 -0.72 2.31", "Zr 0.27 0.51 0.49", "Se 3.23 1.19 -0.41", "Se 1.76 -1.80 -0.29", "Se -1.91 1.14 -0.81", "Pd -1.37 -2.57 0.76", "Se 0.50 2.79 1.55", "Se -3.45 -1.80 -0.29", "Se 0.86 -3.34 1.26", "Pd -1.44 3.38 0.14", "Pd -4.16 0.45 0.08", "Se 4.72 -0.21 0.80", "Se 1.93 4.06 -0.58"]}], "lowest_neutral_shapes_of_the_search": [{"method": "r²SCAN+rVV10, roughly, in the small cell", "above_the_lowest_eV": 0.0, "net_spin_μB": 0, "structure": "One Se lies 1.22 Å outwards and 0.45 Å sideways from a site of Se, with 1 Zr at 2.43 Å and 1 Pd at 2.53 Å. From it, that site's other neighbours are 1 Se at 3.81 Å. One Zr lies 0.99 Å sideways from a site of Pd, with 5 Se at 2.43, 2.63, 2.67, 2.80 and 3.05 Å and 2 Pd at 3.41 and 3.49 Å. Those two sites are 2.44 Å apart. The sheet bends by 0.4 Å across the cell."}, {"method": "r²SCAN+rVV10, roughly, in the small cell", "above_the_lowest_eV": 0.66, "net_spin_μB": 0, "structure": "One Se lies 1.36 Å outwards and 0.35 Å sideways from a site of Se, with 1 Zr at 2.45 Å and 1 Pd at 2.56 Å. From it, that site's other neighbours are 1 Se at 3.67 Å. One Zr lies 0.11 Å along the normal and 0.97 Å sideways from a site of Pd, with 6 Se at 2.45, 2.77, 2.83, 2.85, 2.90 and 2.96 Å and 2 Pd at 3.14 and 3.75 Å. Those two sites are 2.43 Å apart. The sheet bends by 0.5 Å across the cell."}, {"method": "r²SCAN+rVV10, roughly, in the small cell", "above_the_lowest_eV": 0.7, "net_spin_μB": 0, "structure": "One Se lies 0.44 Å inwards and 0.84 Å sideways from a site of Se, with 1 Se at 2.41 Å, 2 Pd at 2.48 and 2.55 Å and 1 Zr at 3.24 Å. One Se lies 1.26 Å outwards and 0.42 Å sideways from a site of Se, with 1 Zr at 2.45 Å and 1 Pd at 2.56 Å. From it, that site's other neighbours are 1 Se at 3.66 Å. One Se lies 0.68 Å outwards and 1.12 Å sideways from a site of Se, with 1 Se at 2.41 Å, 1 Pd at 2.50 Å and 1 Zr at 2.63 Å. From it, that site's other neighbours are 1 Pd at 3.72 Å. One Zr lies 1.07 Å sideways from a site of Pd, with 6 Se at 2.45, 2.63, 2.73, 2.79, 2.97 and 3.24 Å and 2 Pd at 3.11 and 3.55 Å. The sheet bends by 0.3 Å across the cell."}], "run_times": ["r²SCAN+rVV10 single point in our DFT code (48 atoms): 26 s on 4 vCPUs (AMD EPYC).", "r²SCAN+rVV10 rough relaxations of the search, up to eight in turn, in our DFT code, 19 runs (48 atoms): 167 to 2,131 s each on 4 vCPUs (AMD EPYC 9755).", "relaxations with a learned potential, and not DFT (48 atoms): 4 s on one shared H100.", "r²SCAN+rVV10 single point in our DFT code, 6 runs (72 atoms): 30 to 136 s each on 16 vCPUs (AMD EPYC, AMD EPYC 9755).", "r²SCAN+rVV10 relaxation in our DFT code, 8 runs (72 atoms): 126 to 271 s each on 16 vCPUs (AMD EPYC 9755, Intel Xeon 6975P-C).", "HSE06 single point in our DFT code (72 atoms): 16 s on one H200.", "HSE06 relaxation in our DFT code, 11 runs (72 atoms): 13 to 24 s each on one H100.", "HSE06 search for a lower electronic state in our DFT code, 4 runs (72 atoms): 32 to 66 s each on one H100.", "r²SCAN+rVV10 search for a lower electronic state in our DFT code, 4 runs (72 atoms): 232 to 281 s each on 16 vCPUs (AMD EPYC 9755, Intel Xeon 6975P-C).", "screened hybrid single point in our DFT code (72 atoms): 26 s on one H200.", "screened hybrid single point with a search for a lower electronic state in our DFT code, 4 runs (72 atoms): 38 to 81 s each on one H100.", "rev-vdW-DF2 single point in our DFT code (72 atoms): 23 s on 16 vCPUs (AMD EPYC).", "rev-vdW-DF2 relaxation with a search for a lower electronic state in our DFT code, 4 runs (72 atoms): 99 to 251 s each on 16 vCPUs (AMD EPYC 9755, Intel Xeon Platinum 8488C).", "r²SCAN+rVV10 spin–orbit single point in our DFT code (72 atoms): 11 s on one H200.", "r²SCAN+rVV10 spin–orbit single point with a search for a lower electronic state in our DFT code, 4 runs (72 atoms): 18 to 29 s each on one H100."]}